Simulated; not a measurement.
{"property": "capture of carriers at a defect's level", "host": "zinc-blende GaAs", "formula": "GaAs", "space_group": "F-43m", "defect": "an interstitial Mo", "symbol": "Mo_i", "level": "(+2/+1)", "series": ["Capture at the levels of Mo_i in zinc-blende GaAs", "Capture at the (+2/+1) level of Mo_i in zinc-blende GaAs, alone and with a neighbouring defect", "Capture at the (+2/+1) level of interstitials in zinc-blende GaAs", "Capture at the (+2/+1) level of interstitial Mo, in several hosts"], "method": "Every value is calculated by DFT, and not measured, in our plane-wave PAW DFT code. Each is under its method's name: the screened hybrid HSE06; DD-r²SCAN, which is r²SCAN with a share of 1/ε∞ = 0.086 of unscreened exact exchange; the middle-range hybrid HISS; or plain r²SCAN, whose gap is too narrow. The cell has 216 sites, on r²SCAN's lattice, with one mean-value k-point and smooth cutoffs centred on 300 eV (HSE06 and HISS) and 450 eV (DD-r²SCAN and r²SCAN). The defect's runs and the band edges take large frozen cores for As. Each charge's start came from a search of many sites, shapes and spins in r²SCAN and HSE06. HSE06 relaxed those starts. To find two states that a downhill path joins, one charge's structure is then given the other charge and relaxed. Each method relaxed both states at those spins, and followed each along the line through the minima, with closed shells kept unpolarised. Lower electronic states were searched for at both minima's structures, and not at the other points. The points take a looser SCF tolerance than the default, which moved a test's energy by under 0.2 meV. Where the carrier leaves its orbital on the defect, the difference of the two curves is extended as a straight line. Levels have Kumagai and Oba's correction (Phys. Rev. B 89, 195205), and count from that method's own band edges. The ions beyond the cell are added, as a second vibration that a point charge displaces, to the relaxation energies, Huang–Rhys factors, light, barriers and cross-sections. Cross-sections follow Alkauskas, Yan and Van de Walle (Phys. Rev. B 90, 075202), on each method's anharmonic curves. All take HSE06's electron–phonon coupling with the bands within 26 meV of the edge, uncorrected for the cell's charge, and a point charge's Sommerfeld factor at HSE06's harmonic mean mass. That analysis is by our own code. There is no spin–orbit coupling, dispersion term, vibrational entropy or narrowing of the gap by vibrations.", "lab_check": {"result": "This kind missed most of the marks that were set before it was compared with measurements. Only its levels passed. The figures are HSE06's, mostly for Si, Ge and GaN, and no gate oxide or silicon nitride was checked.", "levels": "Passed in HSE06 and DD-r²SCAN, and missed in the other two. 55 of 57 were found, and missed by 0.13 eV on average (10% of the gap), and by up to 0.67. DD-r²SCAN's missed by 0.13, HISS's by 0.18 and r²SCAN's by 0.28. Differences within a host missed by 0.14 eV, which is 90% of their mean size, though those over 0.2 eV had the right sign in 93% of pairs. The only three in oxides (Ga₂O₃ and ZnO) were all about 0.4 eV too shallow (34 to 71% of their depth). HSE06's gaps of GaN and AlN are 8% too narrow, and the other hybrids' 5 to 16% too wide. Oxides' gaps may be further off.", "relaxation_energies": "Missed. 20 were too large by 0.17 eV on average (53% of the measured mean), as an offset and not a factor, and the other hybrids' were larger still. In GaN about 0.07 eV of that comes from how the measured ones are defined. Changes within a host were good to 28%, and those over 0.1 eV had the right sign in 96% of pairs. Ten phonon energies were 37% too low, largely as they leave out the ions beyond the cell.", "light": "Missed. All 16 energies were too low, by 0.45 eV on average (17%; DD-r²SCAN's missed by 12% and HISS's by 11%) and by up to 1.3 in ZnO, though changes over 0.2 eV within a host all had the right sign. Ten widths in GaN were within 11% on average, but their order was unreliable.", "cross_sections": "Missed badly. 30 of 44 got a value. The 16 that release under three times their relaxation energy were off by a median factor of 10, and by up to 10⁵. The other 14 were off by a median factor of about 6,000, and by up to 10¹⁰ or more, nearly all too low, as were all 7 at attractive centres.", "barriers": "Missed. The cross-sections' own had a value for only 11, which missed by 0.02 eV on average, or as much as their size. Of the 16 classical barriers on the curves, 8 were under 0.1 eV, and the rest were 0.12 to 2.3 eV. So a high barrier or a small cross-section here doesn't show that the real capture is slow."}, "known_error": "A random sample, of 69 levels of 25 defects, was repeated in HSE06 in a cell about twice as large, at one k-point. In gaps over 2 eV the levels moved by 0.3% of the gap on average, the relaxation energies by 1.5% of their mean and the barriers by 5% of theirs. In narrower gaps those were 1.3%, 7% and 27%, the last mostly in a few cases. Cross-sections typically moved under twofold, but at worst by over 10⁵ (in Ge). By the later, fuller set of those repeats, about one in nine distances between the minima, and one in seven Huang–Rhys factors, moved by 10% or more. Searching 26 crossings in all coordinates changed their barriers by about 20% of their mean, and lowered 5 by over 0.1 eV. In a small cell, VASP's HSE06 repeated 172 sums of the two relaxation energies to 0.3% of their mean in the wider gaps, and to 0.5% in the narrower. In one more it ended in another electronic state, and was 55% higher. A barrier that rests on an extended curve is rough. Searching 47 defects again, with three times the random moves, found a state that was over 0.1 eV lower at 5 of their 154 stable charges (3%), all in oxides.", "definitions": "Q is the mass-weighted distance along the straight line from the higher charge's minimum (x = 0) to the lower's (x = 1). A charge's relaxation energy is its energy at the other's structure above its own minimum. Its phonon energy is from the cell's curvature along Q about that minimum, and its Huang–Rhys factor counts the phonons in its relaxation. A barrier on the curves is the least classical energy at which the two states meet, with the carrier at its band's edge. Tunnelling or a crossing off the line can make a real activation energy far lower, and a repulsive centre's field adds to it. Marcus's is (released − λ)²/4λ, for the mean relaxation energy λ, where the two are within twofold. A capture is inverted if it releases more than the final charge's relaxation energy. Light's energies are vertical ones, between the level and that band's edge. They're given where they lie in the gap and both charges keep the carrier on the defect, and don't show that it glows. A width is at half height, for a Gaussian. It takes one vibration along the line for all those in the cell, and so is narrower than they would give wherever soft and stiff ones both take part. A cross-section is for direct capture by many phonons alone, into one final structure, and is the coefficient over √(3kT/m), with the density-of-states mass. It leaves out capture through excited or hydrogen-like states, other vibrations, Auger capture and light, so a real one can be far larger. The carrier is taken to be in its band, though many oxides trap holes by themselves. A host's atom between the sites, with an empty site beside it, has sometimes just swung aside by about 1 Å, with its bonds whole. A small v is a vacancy.", "notes_with_values_in_HSE06_unless_they_name_another_method": ["Some of these results are doubtful; see the notes after them."], "band_gap_eV": {"HSE06": 1.35, "DD-r²SCAN": 1.35, "HISS": 1.72, "r²SCAN": 0.96}, "level_above_valence_band_eV": {"HSE06": 0.37, "DD-r²SCAN": 0.37, "HISS": 0.54, "r²SCAN": 0.19}, "distance_between_the_minima_u½Å": {"HSE06": 2.59, "DD-r²SCAN": 2.57, "HISS": 2.43, "r²SCAN": 2.59}, "longest_move_of_an_atom_Å": {"HSE06": 0.12, "DD-r²SCAN": 0.12, "HISS": 0.11, "r²SCAN": 0.11}, "part_of_each_relaxation_energy_from_ions_beyond_the_cell_eV": 0.01, "states": [{"charge": 2, "net_spin_μB": 2, "structure_in_HSE06": "One Mo lies between the sites, with 4 Ga at 2.57 to 2.69 Å and 6 As at 2.78 to 2.85 Å.", "relaxation_energy_eV": {"HSE06": 0.16, "DD-r²SCAN": 0.15, "HISS": 0.17, "r²SCAN": 0.14}, "phonon_energy_meV": {"HSE06": 13, "DD-r²SCAN": 13, "HISS": 14, "r²SCAN": 12}, "Huang_Rhys_factor": {"HSE06": 11.0, "DD-r²SCAN": 11.0, "HISS": 11.0, "r²SCAN": 11.0}}, {"charge": 1, "net_spin_μB": 1, "structure_in_HSE06": "One Mo lies between the sites, with 4 Ga at 2.57 to 2.72 Å and 6 As at 2.79 to 2.88 Å.", "relaxation_energy_eV": {"HSE06": 0.16, "DD-r²SCAN": 0.16, "HISS": 0.17, "r²SCAN": 0.15}, "phonon_energy_meV": {"HSE06": 14, "DD-r²SCAN": 14, "HISS": 16, "r²SCAN": 14}, "Huang_Rhys_factor": {"HSE06": 11.0, "DD-r²SCAN": 11.0, "HISS": 10.0, "r²SCAN": 10.0}}], "electron_capture": {"reaction": "Mo_i(+2) + e⁻ → Mo_i(+1)", "centre": "attractive", "energy_released_eV": {"HSE06": 0.98, "DD-r²SCAN": 0.97, "HISS": 1.17, "r²SCAN": 0.77}, "barrier_rests_on_an_extended_curve_in": "HSE06, DD-r²SCAN, HISS and r²SCAN", "barrier_on_the_curves_eV": {"HSE06": 1.02, "DD-r²SCAN": 1.03, "HISS": 1.39, "r²SCAN": 0.63}, "Marcus's_barrier_eV": {"HSE06": 1.06, "DD-r²SCAN": 1.07, "HISS": 1.46, "r²SCAN": 0.67}, "emitted_light_eV": {"HSE06": 0.82, "DD-r²SCAN": 0.82, "HISS": 1.0, "r²SCAN": 0.62}, "its_width_at_0_K_eV": {"HSE06": 0.11, "DD-r²SCAN": 0.11, "HISS": 0.12, "r²SCAN": 0.11}, "absorbed_light_that_frees_the_carrier_eV": {"HSE06": 1.13, "DD-r²SCAN": 1.13, "HISS": 1.34, "r²SCAN": 0.91}, "doubts_on_the_cross_section": "In HSE06 the capture releases over three times its relaxation energy, where one vibration gives far too little, and other routes usually take over. The coupling is that of one of several orbitals of nearly the same energy, so the carrier's own may differ. An attractive centre often captures much faster through its hydrogen-like states.", "direct_multiphonon_cross_section_at_300_K_cm²": {"HSE06": "under 1e-24", "DD-r²SCAN": "under 1e-24", "HISS": "under 1e-24", "r²SCAN": 3.7e-23}, "in_HSE06": {"coupling_eV_per_u½Å": 0.0032, "coupling_taken_at": "Mo_i(+1)", "Sommerfeld_factor_at_300_K": 5.9}}, "hole_capture": {"reaction": "Mo_i(+1) + h⁺ → Mo_i(+2)", "centre": "repulsive", "energy_released_eV": {"HSE06": 0.37, "DD-r²SCAN": 0.37, "HISS": 0.54, "r²SCAN": 0.19}, "barrier_rests_on_an_extended_curve_in": "HSE06, DD-r²SCAN, HISS and r²SCAN", "barrier_on_the_curves_eV": {"HSE06": 0.08, "DD-r²SCAN": 0.09, "HISS": 0.23, "r²SCAN": 0.0}, "Marcus's_barrier_eV": {"HSE06": 0.07, "DD-r²SCAN": 0.07, "HISS": 0.2, "r²SCAN": 0.0}, "emitted_light_eV": {"HSE06": 0.22, "DD-r²SCAN": 0.22, "HISS": 0.37}, "its_width_at_0_K_eV": {"HSE06": 0.12, "DD-r²SCAN": 0.11, "HISS": 0.13}, "absorbed_light_that_frees_the_carrier_eV": {"HSE06": 0.53, "DD-r²SCAN": 0.53, "HISS": 0.72, "r²SCAN": 0.34}, "doubts_on_the_cross_section": "The coupling is that of one of several orbitals of nearly the same energy, so the carrier's own may differ.", "direct_multiphonon_cross_section_at_300_K_cm²": {"HSE06": 2.6e-16, "DD-r²SCAN": 2.3e-16, "HISS": 3.4e-18, "r²SCAN": 2.3e-15}, "its_range_among_the_hybrids_in_decades": 1.9, "in_HSE06": {"coupling_eV_per_u½Å": 0.013, "coupling_taken_at": "Mo_i(+2)", "Sommerfeld_factor_at_300_K": 0.13, "coefficient_at_300_K_cm³_per_s": 4.1e-09, "cross_section_cm²": {"150 K": 3.4e-17, "450 K": 6.3e-16}, "its_activation_energy_near_300_K_eV": 0.07}}, "agreement_between_methods": {"the_level_lies": {"in the gap's lower half": "HSE06, DD-r²SCAN, HISS and r²SCAN"}, "the_lower_barrier_on_the_curves_is": {"the hole's": "HSE06, DD-r²SCAN, HISS and r²SCAN"}, "the_electron's_capture_is": {"inverted": "HSE06, DD-r²SCAN, HISS and r²SCAN"}, "the_hole's_capture_is": {"inverted": "HSE06, DD-r²SCAN, HISS and r²SCAN"}, "range_of_λ_among_the_hybrids_as_percent_of_its_mean": 9}, "atoms_in_HSE06": {"orbital_that_takes_the_carrier": "By Löwdin's projections at x = 0.5 and one k-point, which can make like atoms differ, it has 63% on Mo1 (mostly d) and 9% on As1 (mostly p), and 3% on the half of the atoms that is furthest from the defect.", "bonds_and_near_distances_that_change_most_Å_from_+2_to_+1": ["Ga4–Mo1 2.693 → 2.586", "Ga2–Mo1 2.691 → 2.587", "As1–Mo1 2.784 → 2.882", "As6–Mo1 2.850 → 2.789", "As4–Ga1 2.548 → 2.503", "Ga3–As3 2.534 → 2.489"], "columns": "atom | place at x = 0, in Å from the defect's middle | move to x = 1, in Å | moments at x = 0 and 1, in μB | Bader charges likewise", "nearest_atoms": ["Mo1 | 0.00 0.00 0.00 | 0.01 -0.01 0.01 | 1.46 0.74 | 0.64 0.46", "Ga1 | -1.48 1.48 -1.48 | 0.05 0.02 -0.02 | 0.02 0.01 | 0.73 0.74", "Ga2 | 1.54 -1.54 -1.58 | -0.01 0.09 0.07 | 0.03 0.01 | 0.74 0.75", "Ga3 | -1.58 -1.54 1.54 | 0.02 -0.03 0.03 | 0.03 0.02 | 0.74 0.76", "Ga4 | 1.54 1.58 1.54 | -0.01 -0.07 -0.09 | 0.03 0.01 | 0.74 0.74", "As1 | 2.78 -0.01 0.01 | 0.11 0.00 0.00 | 0.07 0.00 | -0.84 -0.86", "As2 | 0.01 -2.79 0.01 | -0.03 -0.01 0.03 | 0.07 0.05 | -0.84 -0.84", "As3 | 0.01 -0.01 2.79 | -0.03 -0.03 0.01 | 0.07 0.05 | -0.84 -0.84", "As4 | 0.04 2.85 0.04 | -0.03 0.03 -0.02 | 0.02 0.00 | -0.85 -0.86", "As5 | 0.04 -0.04 -2.85 | -0.03 0.02 -0.02 | 0.02 0.00 | -0.85 -0.86", "As6 | -2.85 -0.04 0.04 | 0.07 -0.01 0.01 | 0.02 0.04 | -0.85 -0.84"]}, "curves_in_HSE06": {"columns": "x | Q in u½Å | the cell's energy in eV above its own minimum, of Mo_i(+2) | of Mo_i(+1). Brackets mark a point that the curve leaves out, as one charge's electrons are changing their state there or before it, and a dash one that wasn't obtained.", "points": ["-4.58 | -11.84 | 2.618 | –", "-3.35 | -8.67 | 1.401 | –", "-2.17 | -5.61 | 0.593 | –", "-1.01 | -2.62 | 0.132 | (0.352)", "0.00 | 0.00 | 0.000 | 0.145", "0.25 | 0.65 | 0.008 | 0.084", "0.50 | 1.29 | 0.034 | 0.038", "0.75 | 1.94 | 0.078 | 0.010", "1.00 | 2.59 | 0.142 | 0.000", "1.95 | 5.04 | (0.468) | 0.160", "2.81 | 7.26 | – | 0.629", "3.63 | 9.38 | – | 1.425", "4.45 | 11.50 | – | 2.626"]}, "host_crystal": {"primitive_cell_Å": ["2.8340 -2.8341 0.0000", "-2.8340 0.0000 -2.8340", "2.8340 2.8341 0.0000"], "supercell_matrix": [[3, 6, 3], [3, 0, 3], [3, 0, -3]], "nearest_image_Å": 17, "means_over_directions_in_r²SCAN": {"optical_permittivity": 11.67, "static_permittivity": 13.6, "mean_longitudinal_optical_phonon_meV": 36}, "masses_of_one_band_and_valley_in_HSE06": {"electron": {"density_of_states": 0.061, "harmonic_mean": 0.061}, "hole": {"density_of_states": 0.58, "harmonic_mean": 0.13}}}, "notes_on_the_results": {"notes_with_values_in_HSE06_unless_they_name_another_method": ["In this host bonds that should be equal can come out slightly unequal. "]}, "run_times": ["HSE06 relaxation and search for lower electronic states in our DFT code, 3 runs (217 atoms): 47 to 71 s each on one H100.", "HSE06 in our DFT code: both charges' relaxations, the points of both curves, and the searches for lower electronic states (217 atoms): 542 s on one H100.", "HSE06 relaxation of the perfect supercell, and band edges in the primitive cell, in our DFT code (216 atoms): 13 s on one H200.", "HSE06 electron–phonon couplings with the band edges in our DFT code (217 atoms): 289 s on one H100.", "DD-r²SCAN in our DFT code: both charges' relaxations, the points of both curves, and the searches for lower electronic states (217 atoms): 914 s on one H100.", "DD-r²SCAN relaxation of the perfect supercell, and band edges in the primitive cell, in our DFT code (216 atoms): 23 s on one H100.", "HISS in our DFT code: both charges' relaxations, the points of both curves, and the searches for lower electronic states (217 atoms): 662 s on one H100.", "HISS relaxation of the perfect supercell, and band edges in the primitive cell, in our DFT code (216 atoms): 24 s on one H100.", "r²SCAN in our DFT code: both charges' relaxations, the points of both curves, and the searches for lower electronic states (217 atoms): 3,029 s on 32 vCPUs (AMD EPYC).", "r²SCAN relaxation of the perfect supercell, and band edges in the primitive cell, in our DFT code (216 atoms): 41 s on 32 vCPUs (AMD EPYC)."]}